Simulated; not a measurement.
{"subject": "Segregation of Ni to the coincidence interface of Cu(111) with N-terminated TiN(111)", "series": ["Guests at the coincidence interface of Cu(111) with N-terminated TiN(111), in which the guest changes", "Ni at the interfaces of Cu (fcc), in which the other material or the faces that meet changes"], "method": "Plane-wave PAW r²SCAN, at a cutoff of 510 eV, with no spin–orbit coupling, zero-point energy or entropy. The periodic cell has 147 sites and one guest for every 0.66 nm² of the interface, 8.8 Å from its images. Its size is fixed, and its second interface, whose atoms are held, is 14.0 Å away across the Cu. The learned potential PET-MAD proposed forms at the interface from 19 starts. r²SCAN relaxed 4 of those forms, mostly the likeliest to be lowest. The perfect crystal, in a cell of 108 sites, was searched likewise. The starts had the guest both on sites and in holes, and an atom that it replaces goes to the perfect crystal. A guest beside a vacancy wasn't tried, and a large one may lie lower there. Nor was it tried on the sites of the TiN or inside that, where it may lie lower. Relaxations ran to 0.015 eV/Å, looser than the program's default, on 6 k-points with a Gaussian smearing of 0.25 eV. Each energy is a single point on 36 k-points, at a smearing of 0.15 eV, with a search for lower electronic states, extrapolated to no smearing. In those the program solves a few k-points and interpolates to the rest, which isn't its default, and the search's trials take a coarser mesh. The other cells' meshes are about as dense. The other methods are such single points on r²SCAN's lowest structures, scaled to their own volume of Cu: PBEsol (480 eV, lengths × 0.9964) and RPBE (480 eV, lengths × 1.0269). Neighbours are an element's atoms up to 1.25 times as far as its nearest. A segregation energy is a form's energy less that of the guest's lowest form in the perfect crystal, so a negative one means that the interface binds it. Whether the guest would dissolve or precipitate isn't tested.", "known_errors": "In our tests on 6 cases at interfaces, twice the area moved the lowest segregation energy by 0.04 eV on average (8% of the mean size, and at most 0.11 eV), and the change in the work of separation by 0.07 eV on average (8% of the mean size, and at most 0.18 eV). Harder searches on other potentials found a form over 0.05 eV lower, in the bulk or at the interface, in none of 20 random cases, and on the faces in 4 of 20. None of those tests had a compound wire or SiO2. ", "lab_check": "Too few measurements could be compared to pass or fail our segregation energies at interfaces. Against the only one, a loosely measured enthalpy at Al's interface with Al₂O₃, r²SCAN bound the guest too weakly, by 57% of the measured size.", "clean_interface": {"method": "r²SCAN", "surface_cells_of_wire_and_partner": [4, 3], "angle_between_their_shortest_lattice_vectors_deg": 30.0, "wire_strain_percent": 0, "partner_principal_strains_percent": [-2.4, -2.4], "wire_thickness_A": 14.0, "partner_thickness_A": 8.9, "wire_atoms_in_a_full_layer": 12, "wire_atoms_added_at_the_interface": 0, "wires_outer_layers": [{"atoms": 12, "spacing_from_the_partners_first_layer_A": 1.69}], "pairs_across_the_interface": {"Cu-N": {"shortest_A": 1.9, "within_2.44_A": {"pairs_per_nm2": 31.6, "mean_A": 2.13}}, "Cu-Ti": {"shortest_A": 2.81, "within_3.5_A": {"pairs_per_nm2": 27.1, "mean_A": 3.06}}}, "work_of_separation_J_m2": 2.07, "work_of_parting_one_layer_within_the_wire_J_m2": 3.47, "found_by": "learned potentials' searches over translations and the number of the wire's atoms, with the lowest forms relaxed in r²SCAN. The orientation and termination were chosen, and the interface was kept sharp."}, "in_the_perfect_crystal": [{"form": "in place of Cu", "r²SCAN": {"site_without_the_guest": {"neighbours": "12 Cu at a mean 2.53 Å", "Voronoi_volume_A3": 11.4}, "guest_to_neighbours_A": {"Cu": [2.51, 2.51, 2.51, 2.52, 2.52, 2.52, 2.52, 2.52, 2.52, 2.52, 2.52, 2.52]}, "guest_Voronoi_volume_A3": 11.3, "largest_move_of_the_host_A": 0.02, "guest_Bader_charge_e": -0.08, "guest_Hirshfeld_moment_muB": 0.0}, "PBEsol": {"guest_Hirshfeld_moment_muB": 0.0}, "RPBE": {"guest_Hirshfeld_moment_muB": 0.0}}], "at_the_interface": [{"form": "in place of Cu, 0.8 Å from the plane", "such_places_per_nm2": 13.55, "r²SCAN": {"site_without_the_guest": {"neighbours": "2 N at a mean 2.17 Å, 9 Cu at a mean 2.53 Å and 3 Ti at a mean 3.28 Å", "Voronoi_volume_A3": 10.9}, "guest_to_neighbours_A": {"N": [2.02, 2.03], "Cu": [2.51, 2.53, 2.53, 2.54, 2.54, 2.55, 2.6, 2.64, 2.66], "Ti": [2.67]}, "guest_Voronoi_volume_A3": 10.6, "largest_move_of_the_host_A": 0.04, "guest_Bader_charge_e": 0.3, "guest_Hirshfeld_moment_muB": 0.23, "segregation_energy_eV": -0.07}, "PBEsol": {"guest_Hirshfeld_moment_muB": 0.0}, "RPBE": {"guest_Hirshfeld_moment_muB": 0.0}}, {"form": "in place of Cu, 1.0 Å from the plane (the tightest site)", "such_places_per_nm2": 4.52, "r²SCAN": {"site_without_the_guest": {"neighbours": "1 N at a mean 1.90 Å and 9 Cu at a mean 2.50 Å", "Voronoi_volume_A3": 10.6}, "guest_to_neighbours_A": {"N": [1.82], "Cu": [2.44, 2.44, 2.44, 2.5, 2.5, 2.5, 2.54, 2.54, 2.54]}, "guest_Voronoi_volume_A3": 10.4, "largest_move_of_the_host_A": 0.05, "guest_Bader_charge_e": 0.13, "guest_Hirshfeld_moment_muB": 0.0, "segregation_energy_eV": -0.03}}, {"form": "in place of Cu, 2.9 Å from the plane (the roomiest site)", "such_places_per_nm2": 4.52, "r²SCAN": {"site_without_the_guest": {"neighbours": "12 Cu at a mean 2.53 Å", "Voronoi_volume_A3": 11.5}, "guest_to_neighbours_A": {"Cu": [2.51, 2.51, 2.51, 2.51, 2.51, 2.51, 2.52, 2.52, 2.52, 2.54, 2.54, 2.54]}, "guest_Voronoi_volume_A3": 11.3, "largest_move_of_the_host_A": 0.02, "guest_Bader_charge_e": -0.06, "guest_Hirshfeld_moment_muB": 0.0, "segregation_energy_eV": 0.02}}, {"form": "in place of Cu, 2.9 Å from the plane", "such_places_per_nm2": 13.55, "r²SCAN": {"site_without_the_guest": {"neighbours": "12 Cu at a mean 2.52 Å", "Voronoi_volume_A3": 11.4}, "guest_to_neighbours_A": {"Cu": [2.43, 2.5, 2.5, 2.5, 2.5, 2.51, 2.51, 2.53, 2.53, 2.54, 2.54, 2.56]}, "guest_Voronoi_volume_A3": 11.2, "largest_move_of_the_host_A": 0.02, "guest_Bader_charge_e": -0.07, "guest_Hirshfeld_moment_muB": 0.0, "segregation_energy_eV": 0.03}}], "lowest_form": {"segregation_energy_eV": {"r²SCAN": -0.07, "PBEsol": -0.11, "RPBE": -0.05}, "agreement": "In r²SCAN and PBEsol the interface binds the guest. In RPBE the value is within 0.05 eV of zero. They span 0.06 eV, or 55% of the largest."}, "cohesion": {"method": "The cell is parted between its two materials by 13 Å of vacuum, with a dipole correction, and relaxed. The change in the work of separation is the guest's energy on the faces less that in its lowest form at the interface (Rice and Wang's measure), so a positive one strengthens it and a negative one embrittles it. This is ideal brittle parting, with no plasticity, and it matters only as far as the guest gathers there. r²SCAN relaxed 3 of the potential's forms on the faces. The two materials stay joined at the cell's second interface.", "lab_check": "This sort missed its lab check, of the sign of a guest's effect on adhesion. With the guest in the lowest form that counted on either face, r²SCAN (in some cases r²SCAN+rVV10) had the right sign in 12 of 13 cases where it lowers a measured adhesion, and in 6 of 11 where it raises one (3 of 11 before we found values on oxides' faces unsound, and stopped counting them). With the guest kept on the wire's face those were 9 of 13 and 9 of 11. Most of the measurements are loose, and a bare face can be far more reactive than a real one.", "with_the_guest_on_the_face_of_the_wire": {"form": "in place of Cu, 2.0 Å beneath the outermost plane of the face of Cu", "r²SCAN": {"site_without_the_guest": {"neighbours": "12 Cu at a mean 2.52 Å", "Voronoi_volume_A3": 11.3}, "guest_to_neighbours_A": {"Cu": [2.49, 2.49, 2.49, 2.51, 2.52, 2.52, 2.52, 2.52, 2.52, 2.52, 2.52, 2.52]}, "guest_Voronoi_volume_A3": 11.2, "largest_move_of_the_host_A": 0.02, "guest_Bader_charge_e": -0.06, "guest_Hirshfeld_moment_muB": 0.0, "change_in_work_function_eV": 0.0, "segregation_energy_eV": 0.03}, "PBEsol": {"guest_Hirshfeld_moment_muB": 0.0}, "RPBE": {"guest_Hirshfeld_moment_muB": 0.0}, "change_in_work_of_separation_eV_per_guest": {"r²SCAN": 0.1, "PBEsol": 0.15, "RPBE": 0.08}}, "with_the_guest_on_the_face_of_the_other_material": {"form": "added, 1.0 Å beyond the outermost plane of the face of TiN", "r²SCAN": {"guest_to_neighbours_A": {"N": [1.91, 1.91, 1.91], "Ti": [2.6, 2.6, 2.6]}, "largest_move_of_the_host_A": 0.13, "guest_Bader_charge_e": 0.99, "guest_Hirshfeld_moment_muB": 1.32, "change_in_work_function_eV": -1.83}, "PBEsol": {"guest_Hirshfeld_moment_muB": 0.92}, "RPBE": {"guest_Hirshfeld_moment_muB": 1.05}}}, "structure": {"about": "The lowest form at the interface, relaxed in r²SCAN, in Å, from the guest outwards. The interface is normal to z.", "cell": [[7.585, 4.379, 0.0], [-7.585, 4.379, 0.0], [0.0, 0.0, 22.909]], "atoms": "Ni 0.00 0.00 0.00; N -0.01 -1.43 1.43; N -0.01 1.46 1.42; Cu 2.49 0.00 -0.30; Cu 1.24 -2.20 -0.16; Cu -1.30 -2.16 -0.16; Cu 1.23 2.21 -0.16; Cu -1.30 2.18 -0.17; Cu -2.53 0.01 -0.30; Cu -0.02 -1.43 -2.17; Cu 1.22 0.75 -2.22; Cu -1.26 0.74 -2.23; Ti 0.83 0.01 2.54; N 2.53 0.01 1.60; N -2.55 0.01 1.59; Ti -1.70 -1.45 2.53; Ti -1.70 1.48 2.53; Cu 2.51 -1.46 -2.25; Cu -0.03 2.92 -2.25; Cu -2.56 -1.46 -2.25; Ti 0.83 -2.89 2.52; N -0.85 0.01 3.85; Ti 0.83 2.92 2.52; N 2.51 -2.91 1.44; N -2.54 -2.91 1.44; Cu 3.76 -2.16 -0.16; Cu 3.75 2.18 -0.16; Cu 2.51 2.93 -2.21; N 1.67 -1.45 3.85; Ti 3.36 -1.45 2.53; N 1.67 1.47 3.85; Cu 3.78 0.74 -2.25; Cu 1.26 -3.64 -2.25; Ti 3.36 1.48 2.53; Cu -1.29 -3.63 -2.25; Cu -3.81 0.75 -2.25; Cu 1.24 -0.72 -4.29; Cu -1.28 -0.72 -4.29; Cu -0.02 1.47 -4.31; N -0.01 -4.37 1.59; N -0.85 -2.90 3.85; N -0.85 2.93 3.85; Ti -4.24 0.01 2.53; Cu -5.05 0.01 -0.16; Cu 5.05 0.01 -0.16; Cu -0.02 -2.90 -4.30; Cu 2.50 1.47 -4.29; Cu -2.54 1.47 -4.30; Ti -0.01 -1.45 5.08; Ti -0.01 1.47 5.08; N -3.38 -1.45 3.85; N -3.38 1.47 3.85; N 5.05 -1.45 1.45; N -5.07 -1.45 1.45; Ti 2.52 0.01 5.08; Ti -2.54 0.01 5.08; Cu 5.04 -1.45 -2.21; N 4.21 0.01 3.85; Cu 3.78 -0.72 -4.30; Cu 2.51 -2.91 -4.32; Cu -2.55 -2.91 -4.31; Cu -3.82 -0.72 -4.30; Cu -0.02 0.01 -6.36; N 0.83 0.01 6.31; Ti 2.52 -2.91 5.08; Ti -2.54 -2.91 5.08; Ti 5.88 0.01 2.53; N -1.70 -1.45 6.31; Ti -0.01 -4.37 5.08; N -1.70 1.47 6.31; Cu 1.25 -2.18 -6.36; Cu 2.51 0.01 -6.37; Cu -1.28 -2.18 -6.36; Cu 1.24 2.20 -6.37; Cu -2.55 0.01 -6.36; Cu -1.28 2.20 -6.37; N 0.83 -2.91 6.31; N 0.83 2.93 6.31; N -5.91 0.01 3.85; N 3.36 -1.45 6.31; N 3.36 1.48 6.31; Ti 5.05 -1.45 5.08; Ti -5.07 -1.45 5.08; Cu 7.57 0.01 -0.31; N -4.23 0.01 6.31; Cu 6.30 -0.72 -4.31; Ti -0.85 0.01 7.63; Cu -6.34 -0.72 -4.31; Cu 3.78 -2.18 -6.37; Cu -0.02 -4.36 -6.37; Cu 3.77 2.20 -6.37; Ti 1.67 -1.45 7.63; Ti 1.67 1.48 7.63; Cu 5.04 0.01 -6.37; Cu -5.08 0.01 -6.37; Ti -0.86 -2.90 7.63; Ti -0.86 2.93 7.63; Ti -3.39 -1.45 7.63; Ti -3.39 1.48 7.63; Cu -0.02 -1.45 -8.42; Cu 1.24 0.74 -8.43; Cu -1.28 0.74 -8.43; N 5.88 0.01 6.31; Ti 4.21 0.01 7.63; N -0.01 1.47 8.71; N -0.01 -1.45 8.72; Cu 2.51 -1.45 -8.43; Cu -0.02 2.93 -8.43; Cu -2.55 -1.45 -8.43; N 2.51 0.01 8.58; N -2.54 0.01 8.58; Cu 2.51 2.93 -8.42; Cu 1.25 -3.64 -8.43; Cu 3.78 0.74 -8.43; Cu -1.29 -3.63 -8.43; Cu -3.81 0.74 -8.43; N 2.51 -2.91 8.71; N -2.54 -2.91 8.71; N -0.01 -4.37 8.58; Ti -5.91 0.01 7.63; Cu 5.04 -1.45 -8.42; N 5.04 -1.45 8.72; N -5.07 -1.45 8.72; Cu -0.04 0.01 10.32; Cu 1.23 -0.72 -10.49; Cu -1.28 -0.73 -10.49; Cu 1.26 -2.16 10.32; Cu 1.26 2.18 10.32; Cu -1.27 -2.20 10.32; Cu -0.02 1.47 -10.53; Cu -1.26 2.22 10.32; Cu 2.51 0.01 10.47; Cu -2.54 0.01 10.47; Cu -0.01 -2.90 -10.49; Cu 2.52 1.48 -10.49; Cu -2.54 1.48 -10.49; Cu 3.78 -0.73 -10.49; Cu 1.25 3.65 -10.49; Cu -3.82 -0.72 -10.49; Cu -3.79 -2.16 10.32; Cu 2.51 -2.91 -10.53; Cu -3.80 2.18 10.32; Cu -2.54 -2.91 -10.53; Cu -0.01 -4.37 10.47; Cu 5.02 0.01 10.32; Cu -5.09 0.01 10.32; Cu 6.29 -0.72 -10.49"}, "run_times": ["relaxations with the learned potential PET-MAD, which propose the guest's sites, 3 runs (108 to 147 atoms): 90 to 209 s each on 16 vCPUs (Intel Xeon).", "r²SCAN relaxation, 5 runs (108 to 147 atoms): 95 to 507 s each on 8 vCPUs (AMD EPYC, Intel Xeon).", "r²SCAN relaxation, in which at least one calculation stopped for want of memory: 332 s on 8 vCPUs (AMD EPYC).", "r²SCAN relaxation (109 atoms): 11 s on one H200.", "r²SCAN single point, with a search for lower electronic states, in the DFT code (108 atoms): 36 s on one H200.", "r²SCAN single point, with a search for lower electronic states, in the DFT code (108 atoms): 453 s on 16 vCPUs (AMD EPYC).", "PBEsol stresses of the perfect crystal, for its lattice, in the DFT code (1 atoms): 4 s on 16 vCPUs (AMD EPYC).", "PBEsol single point, with a search for lower electronic states, in the DFT code (108 atoms): 582 s on 16 vCPUs (Intel Xeon).", "PBEsol single point, with a search for lower electronic states, in the DFT code, 2 runs (108 to 147 atoms): 22 to 31 s each on one H200.", "RPBE stresses of the perfect crystal, for its lattice, in the DFT code (1 atoms): 5 s on 16 vCPUs (AMD EPYC).", "RPBE single point, with a search for lower electronic states, in the DFT code (108 atoms): 741 s on 16 vCPUs (AMD EPYC).", "RPBE single point, with a search for lower electronic states, in the DFT code, 5 runs (108 to 148 atoms): 30 to 50 s each on one H100.", "r²SCAN relaxation, 4 runs (147 atoms): 389 to 1,547 s each on 16 vCPUs (AMD EPYC, Intel Xeon).", "r²SCAN single point, with a search for lower electronic states, in the DFT code, 5 runs (147 to 148 atoms): 46 to 102 s each on one H100.", "r²SCAN single point, with a search for lower electronic states, in the DFT code, 4 runs (147 atoms): 1,048 to 1,618 s each on 32 vCPUs (AMD EPYC 9755, Intel Xeon).", "PBEsol single point, with a search for lower electronic states, in the DFT code, 5 runs (147 to 148 atoms): 32 to 53 s each on one H100.", "RPBE single point, with a search for lower electronic states, in the DFT code, 2 runs (147 atoms): 29 to 37 s each on one H200.", "r²SCAN relaxation, 5 runs (147 to 148 atoms): 23 to 43 s each on one H100."]}